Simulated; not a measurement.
{"formula": "Pd4Cu5Au", "space_group": "P4/mmm", "property": "Bader charges", "method": {"name": "r²SCAN, with Bader's analysis of the density", "program": "our DFT code", "known_error": "In our tests on over 100 crystals, our DFT code's and VASP's mean charges of an element differed by 0.01 e in the median, and by about 0.3 e at most, in perchlorates, where our DFT code's match a calculation with all the electrons."}, "notes": ["Sites are numbered by element in the order of the structure's list, and are given only where an element's atoms differ by 0.05 e or more.", "A Bader charge is not an oxidation state: in a salt it's usually smaller, and in an alloy it also counts how the atoms share the space.", "Our own script averages the atoms' charges, and gives any maximum of the density on a bond between two like atoms of a non-metal or metalloid to those atoms.", "Electrons between the atoms, as in an electride, count as an atom's unless the density has a maximum there.", "The values leave out spin–orbit coupling."], "values": {"mean_charges_e": {"Pd": -0.26, "Cu": 0.28, "Au": -0.34}, "charges_of_unlike_sites_e": {"Cu1": 0.25, "Cu2": 0.25, "Cu3": 0.31}, "mean_basin_volumes_Å3": {"Pd": 15.6, "Cu": 10.8, "Au": 17.7}}, "structure": {"cell": {"a": 3.016, "c": 14.793}, "sites": [["Pd", "2g", 0, 0, 0.0988], ["Pd", "2g", 0, 0, 0.2965], ["Cu", "1c", 0.5, 0.5, 0], ["Cu", "2h", 0.5, 0.5, 0.197], ["Cu", "2h", 0.5, 0.5, 0.3941], ["Au", "1b", 0, 0, 0.5]], "relaxed_in": "r²SCAN", "starting_structure": "a calculated one from the Alexandria database"}, "ground_state": {"method": "r²SCAN", "program": "our DFT code", "energy_above_hull_meV_per_atom": 14, "magnetic_order": "none"}, "run_times": {"this_property": ["Our DFT code, r²SCAN single point with Bader charges (10 atoms, 676 k-points): 43 s on 4 vCPUs (AMD EPYC)."]}}